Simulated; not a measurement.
{"subject": "A step of wet etching: the Al–N bond of Al(OH)₂(H₂O)–NHAl(OH)₂(H₂O), attacked in water by water, with 3 further water molecules", "context": "The cluster is a free molecule that stands for one site of AlN, with no lattice to hold it. A metal starts with at most four neighbours here, fewer than it has in many solids, and so may react far more easily than its film. Its levels include its uptake of water, which is taken to be fast, so they aren't like for like with a nonmetal's. It can take up only the case's own few waters, which it shares with any second metal, so it may still have too few. The etchant is met in rinses and every aqueous bath. Clusters and etchants are crossed systematically, so this needn't be a workable etch, and one step's rate isn't a film's etch rate.", "cluster_smiles": "[OH][Al]([OH])(<-[OH2])[NH:2][Al:1]([OH])([OH])<-[OH2]", "etchant_smiles": "[OH2:3]", "numbered_atoms": "1 is the centre, 2 leaves it, and 3 or an atom like it attacks. Protons on N, O, S and halogens are free to move, so the names are of the starting forms.", "total_charge": 0, "method": {"search": "A learned potential (OrbMol-v2), with a correction for the solvent that we fitted to DFT, searched at random for the complexes, intermediates and saddles, with protons passing directly or by way of the other molecules. It kept only paths on which the named etchant breaks the named bond, though a water may bind the centre too, and which leave the cluster's other bonds whole. So an attack by another of the molecules, on another bond or on a capping group may be faster. It also left out structures with a further bridge to a metal, which can be much lower. Most of that search ran on a quicker network that we taught to copy the potential, which then refined the lowest. A second search tried more of the waters on each metal, and other ways of sharing them and their protons, at the minima and saddles of the likelier paths, and a third did so again at those that then seemed to decide the barrier. DFT converged those that seemed clearly lower, and ωB97M-V chose among them. B3LYP-D4 binds each of a metal's ligands about 10 kJ/mol more weakly than ωB97M-V. That, and its liking for H₃O⁺, were then allowed for in choosing those forms, the paths and the side wells. All structures are closed shells, so no path by way of radicals, or of the solid's own electrons and holes, was searched.", "structures_and_vibrations": "B3LYP-D4 in PySCF, in a C-PCM continuum of water with SMD's radii (but at least 2 Å for metals), then converged the lowest candidates, followed each saddle downhill to both its ends by relaxations in short steps, and gave the vibrations, by differences of its forces. Its basis is def2-SVP on H to F, and def2-TZVP on heavier atoms without the main groups' f functions, with diffuse functions on N, chalcogens and halogens. Every structure, vibration and energy here is from DFT or beyond. ", "energies": "Final energies are single points by PySCF, in the def2-TZVPD basis with density fitting, in SMD's continuum of water at 25 °C, with SMD18's radii for Br and I and at least 2 Å for each metal. Elements past Kr have def2's scalar-relativistic core potentials, and there is no other relativity, no spin–orbit coupling and no counterpoise correction. The second continuum is C-PCM, with 1.2 times the van der Waals radii (1.32 Å for H, and at least 2.4 Å for metals) and no surface tensions. The values in a vacuum are on the same structures. There most ions with two or more negative charges don't bind their last electrons, which only the basis holds in. CCSD(T) is a composite estimate of its basis limit in a vacuum, with ωB97M-V's solvation energy added: Hartree–Fock in quadruple zeta, MP2's correlation extrapolated from triple and quadruple zeta (both by PySCF), and Psi4's DLPNO-CCSD(T) less its local MP2 in triple zeta, with its normal cut-offs, but for a tight one on pairs and looser ones on triples. The bases are jun-cc-pV(n+d)Z for H, B to F and Al to Cl, cc-pwCVnZ for the d block, and aug-cc-pwCVnZ less its highest diffuse shell for the heavier p block, with core potentials from Cu on. The d block's outer cores and the heavier p block's d shells are correlated, and other cores are frozen. On 14 small reactions of ours, the local approximation was 0.014 eV (0.6% of their mean size) from canonical CCSD(T) on average, and at most 0.04 eV (3%), and bound every complex a little too weakly.", "charges_and_bond_orders": "Charges, Wiberg's bond orders (both in intrinsic atomic orbitals) and frontier levels are ωB97M-V's in SMD. Atoms are numbered by their lines in that point's own structure, and angles are in degrees.", "free_energies": "A free energy adds to each method's energy the zero-point and thermal terms of a rigid rotor and harmonic oscillator, with Grimme's free-rotor entropy for soft modes, at 1 mol/L. Each state is the lowest arrangement that was found for it, with no symmetry number or entropy of conformers, so values are for one bond. Changes of conformer and of hydrogen bonds, the moves of protons away from an intermediate's centre or within the reactants' and products' complexes, and a metal's uptake of water are all taken to be fast.", "barriers_and_rates": "The barrier is the largest rise in free energy along the path, from the separate reactants, their complex, or any intermediate that is reached before that rise's top. B3LYP-D4, with estimated thermal terms, judges which minima off the path are so reached. But where such a minimum seemed deep enough to raise the barrier, and its way in lay within about 30 kJ/mol of that top, ωB97M-V at 25 °C settles it for all methods. Every method's barrier is along the path that is lowest by ωB97M-V, which needn't be its own lowest. Rates are Eyring's, with no tunnelling or recrossing. The continuum is that of pure water at 25 °C at every temperature, which is a rough stand-in for a hot or concentrated bath, and its own entropy is counted in the energy. Bringing molecules together costs a gas's entropy here, so a barrier from the separate reactants probably grows too fast with temperature, by roughly 15 kJ/mol in 100 K, and these rates give no reliable activation energy."}, "known_errors": "These calculations missed their check against measurements, in every method. On 31 measured rates of molecules in water, ωB97M-V's barriers are 13 kJ/mol (17%) off on average, which is over a hundredfold in rate. It orders 49 of 53 clearly different pairs of molecules' rates rightly, but its differences are about as far off as the measured ones are large. Against 19 etch rates of Si, Ge and their compounds, each taken as one site's barrier, it's 27 kJ/mol (30%) off, and orders only 16 of 21 clear pairs rightly, so it doesn't predict selectivities. Its 22 activation energies are 30 kJ/mol (51%) too low on average. No molecule tested an oxidation, fluoride's attack on Si, or any bond of Si or Ge but Si–O, and nothing tested HfO₂, ZrO₂, a low-k film or any III–V compound but AlN. For metals, ωB97M-V's barriers are 15 kJ/mol (29%) too low on average for eight exchanges on dissolved Al and Ga. Against nine etch rates of metals' oxides they are 44 (54%) too low, and order only 8 of 14 clear pairs rightly. In our own tests, three new searches in place of the one, with an earlier and less thorough way of following them up, moved 102 barriers by 4 kJ/mol (6%) on average, 13 of them by over 10, and by at most 26. Converging and vibrating the structures again in a triple-zeta basis on every atom moved 21 smaller cases' barriers by 1.2 kJ/mol (1.4%) on average, and by at most 4. The forces leave out the grid's response. Adding it, on a finer grid, moved 34 structures' free energies by 0.3 kJ/mol on average (0.4% of a typical barrier), and by at most 3.", "separate_reactants": {"about": "The zero of every level is the cluster alone at 1 mol/L, and the etchant together with its waters at 13.8 mol/L, which is pure water's 55.3 shared among such clusters, each in the continuum. The cluster's form has NH₂(Al)(Al) and OH(Al) in place of the named form's NH(Al)(Al) and OH₂(Al), since none was found that is clearly lower by ωB97M-V. Its metal has taken up no more water there, so the other levels include any that it then binds.", "cluster": {"centre": "Al6", "centre's_charge": 1.55, "centre's_neighbours": [{"atoms": "Al6–N5", "group": "NH₂(Al), which leaves", "length_ang": 1.929, "bond_order": 0.43, "charge": -1.07, "hydrogen_bonds_accepted": 0}, {"atoms": "Al6–O7", "group": "OH", "length_ang": 1.746, "bond_order": 0.65, "charge": -0.99, "hydrogen_bonds_accepted": 0, "angle_from_the_leaving_atom": 110}, {"atoms": "Al6–O8", "group": "OH", "length_ang": 1.745, "bond_order": 0.66, "charge": -0.99, "hydrogen_bonds_accepted": 0, "angle_from_the_leaving_atom": 112}, {"atoms": "Al6–O9", "group": "OH", "length_ang": 1.787, "bond_order": 0.53, "charge": -0.9, "hydrogen_bonds_accepted": 1, "angle_from_the_leaving_atom": 99}], "highest_filled_eV": -10.821, "lowest_empty_eV": 0.446}, "etchant_with_its_waters": {"molecules": "4 H₂O", "highest_filled_eV": -11.552}}, "mechanism": "hydrolysis, in which the metal's uptake of water isn't counted as a step of its own", "lowest_path_found": [{"point": "the reactants' complex", "molecules": "Al₂H₁₁NO₇ + 3 H₂O", "free_energy_at_25_C_kJ_per_mol": {"ωB97M-V": -13.1, "PBE0-D3(BJ)": -11.1, "r²SCAN-D4": -18.2, "LC-ωPBE-D3(BJ)": -10.8, "CCSD(T)": -8.8, "ωB97M-V in C-PCM": -19.7}, "energy_without_thermal_terms_by_ωB97M-V_kJ_per_mol": -77.1, "centre": "Al6", "centre's_charge": 1.48, "centre's_neighbours": [{"atoms": "Al6–N5", "group": "NH₂(Al), which leaves", "length_ang": 1.945, "bond_order": 0.43, "charge": -1.05, "hydrogen_bonds_accepted": 0}, {"atoms": "Al6–O7", "group": "OH", "length_ang": 1.768, "bond_order": 0.61, "charge": -0.99, "hydrogen_bonds_accepted": 0, "angle_from_the_leaving_atom": 116}, {"atoms": "Al6–O8", "group": "OH", "length_ang": 1.765, "bond_order": 0.64, "charge": -0.99, "hydrogen_bonds_accepted": 0, "angle_from_the_leaving_atom": 117}, {"atoms": "Al6–O9", "group": "OH₂", "length_ang": 1.985, "bond_order": 0.32, "charge": -0.72, "hydrogen_bonds_accepted": 0, "angle_from_the_leaving_atom": 91}, {"atoms": "Al6–O11", "group": "OH₂", "length_ang": 1.993, "bond_order": 0.34, "charge": -0.75, "hydrogen_bonds_accepted": 0, "angle_from_the_leaving_atom": 88}]}, {"point": "saddle 1", "what": "Between the two ends of its descents, Al6–N5 breaks.", "unstable_mode_per_cm": "119i", "that_mode_mostly_changes": ["N5–Al6"], "free_energy_at_25_C_kJ_per_mol": {"ωB97M-V": 43.1, "PBE0-D3(BJ)": 39.9, "r²SCAN-D4": 32.9, "LC-ωPBE-D3(BJ)": 48.2, "CCSD(T)": 50.9, "ωB97M-V in C-PCM": 29.6}, "energy_without_thermal_terms_by_ωB97M-V_kJ_per_mol": -18.7, "centre": "Al6", "centre's_charge": 1.51, "centre's_neighbours": [{"atoms": "Al6–N5", "group": "NH₂(Al), which leaves", "length_ang": 2.9, "bond_order": 0.13, "charge": -1.07, "hydrogen_bonds_accepted": 0}, {"atoms": "Al6–O7", "group": "OH", "length_ang": 1.747, "bond_order": 0.65, "charge": -0.99, "hydrogen_bonds_accepted": 0, "angle_from_the_leaving_atom": 77}, {"atoms": "Al6–O8", "group": "OH₂", "length_ang": 1.854, "bond_order": 0.42, "charge": -0.76, "hydrogen_bonds_accepted": 0, "angle_from_the_leaving_atom": 81}, {"atoms": "Al6–O9", "group": "OH", "length_ang": 1.779, "bond_order": 0.57, "charge": -0.94, "hydrogen_bonds_accepted": 1, "angle_from_the_leaving_atom": 176}, {"atoms": "Al6–O11", "group": "OH", "length_ang": 1.778, "bond_order": 0.55, "charge": -0.92, "hydrogen_bonds_accepted": 1, "angle_from_the_leaving_atom": 75}]}, {"point": "the products' complex", "molecules": "AlH₉NO₄⁺ + AlH₄O₄⁻ + 2 H₂O", "free_energy_at_25_C_kJ_per_mol": {"ωB97M-V": -54.6, "PBE0-D3(BJ)": -52.7, "r²SCAN-D4": -65.2, "LC-ωPBE-D3(BJ)": -50.9, "CCSD(T)": -50.3, "ωB97M-V in C-PCM": -56.4}, "energy_without_thermal_terms_by_ωB97M-V_kJ_per_mol": -126.2, "centre": "Al6", "centre's_charge": 1.54, "centre's_neighbours": [{"atoms": "Al6–N5", "group": "NH₃(Al), which leaves", "length_ang": 5.726, "bond_order": 0, "charge": -0.8, "hydrogen_bonds_accepted": 0}, {"atoms": "Al6–O7", "group": "OH", "length_ang": 1.771, "bond_order": 0.58, "charge": -0.94, "hydrogen_bonds_accepted": 1}, {"atoms": "Al6–O8", "group": "OH", "length_ang": 1.773, "bond_order": 0.55, "charge": -0.92, "hydrogen_bonds_accepted": 1}, {"atoms": "Al6–O9", "group": "OH", "length_ang": 1.787, "bond_order": 0.52, "charge": -0.9, "hydrogen_bonds_accepted": 2}, {"atoms": "Al6–O12", "group": "OH", "length_ang": 1.752, "bond_order": 0.65, "charge": -0.99, "hydrogen_bonds_accepted": 0}], "imaginary_modes_counted_as_real_per_cm": ["25i"]}], "barrier": {"at_25_C_kJ_per_mol": {"ωB97M-V": 56.2, "PBE0-D3(BJ)": 50.9, "r²SCAN-D4": 51.2, "LC-ωPBE-D3(BJ)": 59.1, "CCSD(T)": 59.7, "ωB97M-V in C-PCM": 49.3}, "range_over_the_methods_kJ_per_mol": 10.4, "that_range_as_percent_of_ωB97M-V's_barrier": 18, "by_ωB97M-V_it_runs": "from the reactants' complex to saddle 1", "its_parts_by_ωB97M-V_kJ_per_mol": {"energy_in_a_vacuum": 27.3, "the_continuum": 31.1, "zero_point_energy": -6.4, "thermal_enthalpy": -3.4, "minus_T_times_entropy": 7.6}, "the_same_rise_by_the_structures'_B3LYP-D4_kJ_per_mol": 50.8}, "rates": [{"celsius": 25, "barrier_by_ωB97M-V_kJ_per_mol": 56.2, "log10_of_the_rate_per_second_in_pure_water": {"ωB97M-V": 2.9, "PBE0-D3(BJ)": 3.9, "r²SCAN-D4": 3.8, "LC-ωPBE-D3(BJ)": 2.4, "CCSD(T)": 2.3, "ωB97M-V in C-PCM": 4.1}}, {"celsius": 80, "barrier_by_ωB97M-V_kJ_per_mol": 57.5, "log10_of_the_rate_per_second_in_pure_water": {"ωB97M-V": 4.4, "PBE0-D3(BJ)": 5.2, "r²SCAN-D4": 5.1, "LC-ωPBE-D3(BJ)": 3.9, "CCSD(T)": 3.8, "ωB97M-V in C-PCM": 5.4}}, {"celsius": 160, "barrier_by_ωB97M-V_kJ_per_mol": 69.4, "log10_of_the_rate_per_second_in_pure_water": {"ωB97M-V": 4.6, "PBE0-D3(BJ)": 5.0, "r²SCAN-D4": 5.8, "LC-ωPBE-D3(BJ)": 4.0, "CCSD(T)": 3.6, "ωB97M-V in C-PCM": 6.2}}], "net_reaction": {"about": "That bond's reaction with the neutral reagent, between separate molecules in the continuum with no explicit water, each at 1 mol/L but for water, which is pure. The form of [OH][Al]([OH])(<-[OH2])[NH][Al]([OH])([OH])<-[OH2] that is used has NH₂(Al)(Al) and OH(Al) in place of the named form's NH(Al)(Al) and OH₂(Al), since none was found that is clearly lower by ωB97M-V. The form of [NH2][Al]([OH])([OH])<-[OH2] that is used has NH₃(Al) and OH(Al) in place of the named form's NH₂(Al) and OH₂(Al), since none was found that is clearly lower by ωB97M-V. Against eight measured equilibria, ωB97M-V's net reactions are 28 kJ/mol (109%) too favourable for the four in which HF replaces a borate's OH, and 6 (47%) off on average for the rest.", "smiles": "O + [OH][Al]([OH])(<-[OH2])[NH][Al]([OH])([OH])<-[OH2] >> [NH2][Al]([OH])([OH])<-[OH2] + [OH][Al]([OH])([OH])<-[OH2]", "free_energy_at_25_C_kJ_per_mol": {"ωB97M-V": -35.7, "PBE0-D3(BJ)": -27.0, "r²SCAN-D4": -31.2, "LC-ωPBE-D3(BJ)": -30.0, "CCSD(T)": -38.2, "ωB97M-V in C-PCM": -29.7}, "energy_without_thermal_terms_by_ωB97M-V_kJ_per_mol": -10.9}, "starts_in_the_search": 11677, "series": ["M(OH)₂(H₂O)–NHM(OH)₂(H₂O), in which what changes is the element M", "Al(OH)₂(H₂O)–NHAl(OH)₂(H₂O) with each etchant"], "structures_ang": {"the separate cluster": ["O 1.614 1.136 1.628", "Al 1.517 0.508 0.015", "O 2.827 0.975 -1.020", "O 1.413 -1.341 0.063", "N -0.236 0.937 -0.591", "Al -1.730 -0.054 0.120", "O -2.126 0.526 1.719", "O -3.175 0.139 -0.840", "O -1.031 -1.698 0.063", "H 2.448 1.080 2.113", "H 1.915 -1.864 -0.584", "H -0.255 0.839 -1.614", "H 0.401 -1.661 0.070", "H -0.409 1.936 -0.425", "H -1.412 0.585 2.367", "H -3.188 -0.247 -1.725", "H -1.440 -2.419 0.561", "H 2.867 0.623 -1.920"], "the reactants' complex": ["O 1.582 -0.498 -1.533", "Al 1.407 -0.790 0.201", "O 2.756 0.024 0.994", "O 1.162 -2.466 0.668", "N -0.255 0.024 0.662", "Al -1.702 -0.117 -0.630", "O -1.660 -1.518 -1.710", "O -2.980 1.098 -0.545", "O -2.754 -1.253 0.612", "O -1.291 -3.327 1.286", "O -0.588 0.960 -1.884", "O 0.153 3.282 -0.797", "O 2.402 2.685 0.630", "H 2.455 -0.272 -1.881", "H 2.927 -0.173 1.925", "H 1.841 -3.129 0.486", "H 0.963 3.061 -0.267", "H -0.074 1.024 0.807", "H -1.151 -1.418 -2.524", "H -2.844 1.904 -1.058", "H -3.104 -0.816 1.404", "H -2.252 -2.070 0.927", "H -0.355 -3.046 1.078", "H -1.295 -3.534 2.233", "H -0.362 1.866 -1.526", "H 0.294 0.491 -1.956", "H 3.196 3.027 0.194", "H -0.497 3.590 -0.148", "H 2.577 1.715 0.772", "H -0.553 -0.324 1.579"], "saddle 1": ["O 1.180 -0.022 2.303", "Al 0.865 -1.693 1.793", "O 1.105 -1.805 -0.037", "O 1.997 -2.877 2.398", "N -0.951 -1.781 1.939", "Al -1.867 0.154 -0.016", "O -3.242 -0.035 1.045", "O -0.489 1.142 0.733", "O -2.429 1.261 -1.290", "O -0.605 1.856 -3.120", "O -1.183 -1.180 -0.972", "O 1.142 2.097 -1.120", "O 2.810 -0.077 -1.021", "H 2.078 0.336 2.273", "H 0.217 -1.593 -0.514", "H 2.109 -2.959 3.354", "H 0.161 0.739 1.415", "H -1.434 -2.613 1.598", "H -3.081 -0.633 1.786", "H 0.101 1.594 0.057", "H -2.968 2.016 -1.018", "H -0.857 2.662 -3.594", "H -1.357 1.670 -2.482", "H 0.567 2.098 -1.938", "H 1.799 -1.193 -0.441", "H -1.233 -1.063 -1.932", "H 3.140 -0.274 -1.911", "H 1.497 2.995 -1.032", "H 2.267 0.745 -1.116", "H -1.340 -1.568 2.859"], "the products' complex": ["O 1.935 -1.562 2.441", "Al 1.550 -0.698 0.956", "O 2.444 0.658 0.235", "O 0.044 -1.380 0.057", "N 2.684 -1.970 -0.135", "Al -1.833 1.449 -0.969", "O -3.087 0.641 -0.015", "O -0.701 2.201 0.170", "O -0.936 0.142 -1.793", "O 1.704 0.810 -2.416", "O 0.353 0.592 1.886", "O -2.427 2.687 -2.057", "O -2.100 -1.254 1.568", "H 1.571 -1.211 3.264", "H 2.239 1.543 0.564", "H -0.385 0.182 2.368", "H -0.288 -0.834 -0.737", "H 2.421 -2.950 0.002", "H -3.756 1.198 0.407", "H -0.002 2.759 -0.198", "H -1.391 -0.350 -2.490", "H -2.559 -0.557 1.013", "H 2.045 0.776 -1.490", "H 0.751 0.597 -2.301", "H -0.076 1.258 1.238", "H 2.612 -1.786 -1.140", "H 3.678 -1.899 0.100", "H -3.016 2.417 -2.775", "H -0.770 -1.448 0.648", "H -2.703 -2.012 1.597"]}, "run_times": ["search by a learned potential (OrbMol-v2) plus a model of solvation (30 atoms): 952 s on 32 vCPUs (AMD EPYC).", "convergence of saddles, with the descents to their ends, by B3LYP-D4 in C-PCM water, in PySCF, 2 runs (30 atoms): 447 to 594 s each on 16 vCPUs (AMD EPYC).", "relaxation of the lowest candidates by B3LYP-D4 in C-PCM water, in PySCF, 3 runs (30 atoms): 381 to 421 s each on 16 vCPUs (AMD EPYC, Intel Xeon).", "search by a learned potential (OrbMol-v2) plus a model of solvation, 10 runs (11 to 30 atoms): 48 to 755 s each on 16 vCPUs (AMD EPYC, Intel Xeon).", "vibrations by B3LYP-D4 in C-PCM water, in PySCF, 5 runs (30 atoms): 707 to 1,035 s each on 32 vCPUs (AMD EPYC, Intel Xeon).", "def2-TZVPD single points in PySCF, in four functionals in SMD water, and in ωB97M-V also in C-PCM and a vacuum, 5 runs (30 atoms): 684 to 1,057 s each on 8 vCPUs (AMD EPYC, Intel Xeon).", "relaxation of the lowest candidates by B3LYP-D4 in C-PCM water, in PySCF (18 atoms): 235 s on 8 vCPUs (Intel Xeon).", "vibrations by B3LYP-D4 in C-PCM water, in PySCF (18 atoms): 231 s on 16 vCPUs (AMD EPYC).", "relaxation of the lowest candidates by B3LYP-D4 in C-PCM water, in PySCF, 4 runs (3 to 12 atoms): 17 to 145 s each on 4 vCPUs (AMD EPYC).", "vibrations by B3LYP-D4 in C-PCM water, in PySCF, 4 runs (3 to 12 atoms): 7 to 235 s each on 4 vCPUs (AMD EPYC, Intel Xeon).", "search by a learned potential (OrbMol-v2) plus a model of solvation, 2 runs (3 to 10 atoms): 10 to 229 s each on 4 vCPUs (AMD EPYC).", "def2-TZVPD single points in PySCF, in four functionals in SMD water, and in ωB97M-V also in C-PCM and a vacuum, 5 runs (3 to 18 atoms): 18 to 391 s each on 4 vCPUs (AMD EPYC, Intel Xeon)."]}